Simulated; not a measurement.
{"formula": "NaZn2GaCl6", "space_group": "C2/c", "property": "band gap", "method": {"name": "HSE06, without phonons or spin–orbit coupling, but for the values that name the coupling", "program": "dft"}, "notes": ["HSE06's band edges were sought on its k-mesh, at points where the ground state's bands lie at or near their edges, and where its own levels pointed to a narrower gap. So a place that symmetry doesn't fix is usually taken from those bands, and is only rough.", "Coordinates of k are in the reciprocal axes of the conventional cell."], "values": {"band_gap_eV": 4.32, "gap_type": "direct", "valence_top_at": "near k = (0.76, 0, 0.31)", "conduction_bottom_at": "near k = (0.76, 0, 0.31)", "least_direct_gap_eV": 4.32, "band_gap_with_spin_orbit_eV": 4.32}, "structure": {"cell": {"a": 12.845, "b": 12.348, "c": 6.537, "beta": 98.25}, "sites": [["Na", "4e", 0, 0.2183, 0.25], ["Zn", "8f", 0.1973, 0.089, 0.7916], ["Ga", "4e", 0, 0.5968, 0.25], ["Cl", "8f", 0.1219, 0.2318, 0.6246], ["Cl", "8f", 0.1278, 0.3951, 0.1622], ["Cl", "8f", 0.1407, 0.0674, 0.1111]], "relaxed_in": "r²SCAN+rVV10", "starting_structure": "a calculated one from the Alexandria database"}, "ground_state": {"method": "r²SCAN+rVV10", "program": "dft", "energy_above_hull_meV_per_atom": 74, "band_gap_eV": 3.65, "magnetic_order": "none"}, "notes_on_the_results": {"notes": ["Spin–orbit coupling doesn't change the gap in r²SCAN on this structure, and so is taken not to change HSE06's."], "on_the_method": {"known_error": "In our tests on ten ionic halides to which it gave 4 to 6 eV, HSE06 was 1.1 to 2.6 eV narrower than the measured band gap."}}, "run_times": {"this_property": ["HSE06 single point with band energies (20 atoms, 12 k-points, bands at 6 k-points): 13 s on 16 vCPUs (AMD EPYC).", "r²SCAN single point (20 atoms, 24 k-points): 6 s on 4 vCPUs (AMD EPYC).", "r²SCAN single point (20 atoms, 75 k-points): 7 s on 16 vCPUs (AMD EPYC).", "r²SCAN single point with band energies, 3 runs (20 atoms, 24 k-points): from 9 s (bands at 20 k-points) to 15 s (bands at 69 k-points) on 16 vCPUs (Intel Xeon), summing to 36 s.", "r²SCAN+SOC single point with band energies (20 atoms, 24 k-points, with a search for the band edges over many further k-points): 28 s on 16 vCPUs (Intel Xeon).", "Together these used 23 vCPU-minutes.", "Of these, the runs added for a study of the band edges with spin–orbit coupling (methods run: r²SCAN, r²SCAN+SOC) used 19 vCPU-minutes.", "A calculation may also rest on runs that weren't added for it."]}}